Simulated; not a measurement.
{"formula": "KTiF4", "space_group": "Pnma", "property": "refractive index and optical absorption", "method": {"name": "r²SCAN+U by independent particles, moved to HSE06's gap, without excitons, local fields, phonons or spin–orbit coupling", "program": "dft", "known_error": "We have no test on magnets, and in our tests on 54 other crystals with direct gaps over 1.2 eV, it missed the refractive index measured below the gap by 3% on average."}, "notes": ["In a magnet one shift for all transitions is crude, and those within an ion's own shell, which colour many such crystals, are missing.", "The onsets share the error of HSE06's gap. In our tests on 44 magnetic insulators of 3d metals, HSE06 missed the measured gap, mostly an edge of absorption, by 0.7 eV on average, and was usually too wide.", "The remaining notes are on the crystal's structure and ground state.", "In our tests on five chlorides and bromides, the gap in r²SCAN with a U was up to 1.5 eV too narrow. We have tested no fluoride, whose gap may be several eV too narrow.", "r²SCAN+U can choose the wrong magnetic order, or give one to a crystal that really has none.", "A U can give moments to a compound with one d electron that really has none, as it does the metal SrVO₃, and VO₂, whose ions really pair."], "caution": "Some of these results are doubtful; see the notes after them.", "structure": {"cell": {"a": 12.112, "b": 7.733, "c": 7.941}, "sites": [["K", "4c", 0.0102, 0.25, 0.1227], ["K", "4c", 0.0317, 0.25, 0.625], ["Ti", "8d", 0.2463, 0.5012, 0.3733], ["F", "4c", 0.2854, 0.25, 0.3259], ["F", "4c", 0.2965, 0.25, 0.9203], ["F", "8d", 0.0929, 0.0491, 0.3602], ["F", "8d", 0.1008, 0.0526, 0.8886], ["F", "8d", 0.2434, 0.0541, 0.6233]], "relaxed_in": "r²SCAN+U (U = 1.4 eV on Ti)", "starting_structure": "a calculated one from the Materials Project"}, "values": {"refractive_index_at_long_wavelengths": 1.46, "electronic_permittivity": 2.14, "refractive_index_at_589_nm": 1.47, "refractive_index_at_589_nm_by_polarisation": {"along a": 1.51, "along b": 1.46, "along c": 1.46}, "birefringence_at_long_wavelengths": 0.049, "birefringence_at_589_nm": 0.05, "abbe_number": 63, "onset_of_direct_absorption_at_1_per_μm_eV": 4.23, "onset_above_band_gap_eV": 0.73, "onset_of_direct_absorption_at_10_per_μm_eV": 5.41, "direct_absorption_at_589_nm_per_μm": 0, "efficiency_of_an_ideal_solar_cell_0.5_μm_thick_by_direct_absorption_percent": 0.1}, "ground_state": {"method": "r²SCAN+U", "program": "dft", "energy_above_hull_meV_per_atom": 0, "magnetic_order": "antiferromagnetic"}, "notes_on_the_results": {"notes": ["Every transition is moved up by 1.26 eV, which makes the least direct gap 3.50 eV, as in HSE06. That is also its band gap.", "The transition across r²SCAN+U's least direct gap, at Γ, is forbidden or nearly so: its Kane energy 2|p|²/m is under 0.01 eV. No transition at that point up to 3.0 eV higher has a mean Kane energy of 1 eV.", "Direct absorption that is under 1 per μm, but can still matter in a thick piece, begins at the least direct gap of 3.50 eV.", "Some polarisation reaches 1 per μm at 4.21 eV, but from 6.46 to 7.96 eV none does, and only at 8.09 eV do they all. By axis, it is first reached at 7.97 eV along a, 4.21 eV along b and 5.31 eV along c. In between, the strongest absorption falls back to 0.00 per μm, at 4.62 eV.", "Up to 10 eV, the mean ε₂, smoothed by 0.1 eV, has peaks of 0.43 at 5.5 eV, 1.9 at 8.4 eV and 1.3 at 9.3 eV.", "A weaker band lies below the main absorption, and the onset at 1 per μm may be either's.", "The remaining notes are on the crystal's structure and ground state.", "In rougher runs, whose k-points may differ, another magnetic order lies only 1.8 meV per Ti above the one that is given, and has a gap in r²SCAN+U that is about 0.3 eV narrower."]}, "run_times": {"this_property": ["HSE06 single point with band energies (48 atoms, 18 k-points, bands at 7 k-points, spin-polarised): 3.5 min on 32 vCPUs (AMD EPYC).", "r²SCAN+U single point with independent-particle optics (48 atoms, 75 k-points, 389 bands, k·p interpolation between the k-points, spin-polarised): 11 min on 16 vCPUs (Intel Xeon).", "r²SCAN+U single point with independent-particle optics (48 atoms, 75 k-points, 1 k-point for the optics, 110 empty bands, spin-polarised): 4.3 min on 16 vCPUs (AMD EPYC).", "Together these used 6.0 vCPU-hours."]}}